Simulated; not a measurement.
{"property": "formation energy and charge levels of a defect in a 2D semiconductor or insulator", "host": "monolayer WSe₂ (2H)", "formula": "WSe2", "defect": "Sb on a site of W beside an adatom of H", "symbol": "Sb_W–H_ad", "series": ["Atoms on a site of W, beside an adatom of H, in monolayer WSe₂, with what is put in changing", "Monolayers with Sb on the site of a cation beside H as an adatom, with the host changing"], "method": "Plane-wave PAW DFT in our DFT code, on a free-standing monolayer that repeats only in its plane, with no symmetry and no vibrations. r²SCAN+rVV10 made 115 rough relaxations in a cell of 48 sites at one k-point, from different sites, remade bonds, random moves and net spins, and from the lowest neutral shapes among 120 relaxations in a learned potential. The search had no starts from the learned potential PET-MAD. In 3,051 other cases its starts gave a neutral form over 0.1 eV (4% of a typical gap) below the other first starts' in 1.0%, and such a form of another defect in 2.4%. That test covered only neutral states. r²SCAN+rVV10 relaxed the lowest few at each charge in the main cell of 108 sites at Γ, and HSE06, which has no dispersion here, relaxed the lowest few of those, and each charge's shape at the next. r²SCAN+rVV10 also tried HSE06's lowest. rev-vdW-DF2 relaxed only r²SCAN+rVV10's lowest, or failing that HSE06's. Each of these three functionals has its own lattice, which is held. Forces were brought under 0.025 eV/Å. The charges from −2 to +2 were tried. The screened hybrid is a single point on HSE06's structure. It is r²SCAN with a share of exact exchange that follows the sheet's calculated screening, from 6% at short range to 100% at long range. Spin–orbit coupling is only in the values that name it, which are single points with any moment along the normal. Each listed charge's lowest state in the main cell was tested by our DFT code's search for lower electronic states. A charged cell is corrected to a lone defect by our own form of the dielectric-slab correction (after Komsa and others, Phys. Rev. X 4, 031044), with r²SCAN+rVV10's static polarisabilities and the far atoms' potentials.", "lab_check_and_known_error": "This kind missed its lab check for levels, sites and ionisation energies, and passed it for the type of doping. The levels were measured by tunnelling in Mo and W dichalcogenides on substrates, while these sheets are free, and are themselves uncertain by 0.1 to 0.35 eV. With spin–orbit shifts added, HSE06's one-electron levels missed 21 measured depths by 0.30 eV on average (14% of the gap, against a mark of 10%), mostly by being shallower, and ordered 87% of clearly different pairs rightly. Its charge transition levels missed 12 by 0.29 eV (15%), the screened hybrid's by 0.27 (14%), and both ordered only 55% rightly. HSE06 had the measured type of doping in 24 of 26 cases, and the site, shape or spin in 10 of 14, some of them measured on thicker crystals, and two hosts' ionisation energies missed by 3% on average. Before doubtful measurements were set aside those were 25 of 29, 10 of 15 and, for three hosts, 6%. No formation energy was checked against a measurement. In r²SCAN+rVV10, and mostly in Mo and W dichalcogenides, a cell about twice as large moved formation energies and levels by 0.02 eV on average (under 1% of the mean energy or gap), though a shallow carrier's can move by 0.2. In that functional VASP repeated 49 formation energies to 0.02 eV on average (0.7% of their mean size), and 99 levels to under 0.01 eV (0.3% of the gap). In 59 cases from across this kind, a search with three times the starts found an HSE06 state that was over 0.1 eV lower (4% of a typical gap) at 10 of 195 charges, by up to 0.85 eV, though at none in a Mo or W dichalcogenide.", "definitions": "A defect counts as named while its guests stay near their sites and no other atom leaves its own by most of a bond. Other defects of the same atoms, such as swaps, weren't searched in full. Charge transition levels are thermodynamic, between the lowest shapes and spins found at each charge, and include the weakly screened energy of charging a sheet in vacuum. Of the band gaps, only the screened hybrid's and G₀W₀'s have that energy too, so a level just beyond another method's edge (a negative depth) can be inside a free sheet's gap. The screened hybrid's depths can be a few tenths of an eV too large, as its gap is mostly wider than G₀W₀'s and lacks spin–orbit coupling. A substrate or a dielectric would narrow the gap, and make donors and acceptors shallower. A carrier spreads over the cell if its mean weight on the outer half of the atoms is over 60% of that on all. A charge that is only such a carrier isn't counted, and a method that doesn't hold a charge has no value for its levels. A defect that is positive at mid-gap acts as a donor, and one that is negative as an acceptor, while a neutral one may still be a deep trap. There two charges are given where a level lies within 0.1 eV, and a neutral defect's spread carrier counts as given up. The screening length is 2π times the in-plane polarisability. One-electron levels are Kohn–Sham eigenvalues above that method's valence band, aligned by the far atoms with no charge correction. They're among the ten bands on either side of the last filled one, less those that spread over the cell. Without spin or spin–orbit coupling each holds two electrons. HSE06's solid reservoirs have r²SCAN+rVV10's cells, which are scaled to its own minimum unless they hold layers, chains or molecules. In a limit that is rich in one of the host's elements, the monolayer sets the other's, and no further compound is considered. A method in which the monolayer is unstable against its elements has no such limits. Heights count from the bent sheet, and nearest atoms are in Å from the defect's middle, with z along the normal. Moments are Hirshfeld's. A small v is a vacancy.", "notes": ["In HSE06 and r²SCAN+rVV10 neutral Sb_W–H_ad is metastable, since the same atoms are lower as another defect, which is described at the end. No barrier between them was calculated, and no other neutral value is of that form.", "In HSE06 the level to the charge +2 lies well inside the valence band, and isn't listed."], "host_values": {"lattice_constants_Å": {"HSE06": [3.287], "r²SCAN+rVV10": [3.299], "rev-vdW-DF2": [3.304]}, "bonds_in_HSE06_Å": {"W–Se": [2.52]}, "band_gap_eV": {"HSE06": 2.08, "screened hybrid": 2.58, "r²SCAN+rVV10": 1.7, "rev-vdW-DF2": 1.6, "r²SCAN+rVV10 with spin–orbit coupling": 1.41, "G₀W₀ from r²SCAN, on HSE06's structure": 2.35}, "valence_band_from_the_vacuum_eV": {"HSE06": -5.47, "screened hybrid": -5.77, "r²SCAN+rVV10": -5.34, "rev-vdW-DF2": -5.31, "r²SCAN+rVV10 with spin–orbit coupling": -5.09}, "static_screening_length_in_r²SCAN+rVV10_Å": 44.1, "formation_energy_eV_per_formula_unit": {"HSE06": -1.94, "r²SCAN+rVV10": -1.62, "rev-vdW-DF2": -1.48}}, "formation_energy_when_neutral_eV": {"caution": "Some of these results are doubtful; see the notes after them.", "from solid Sb (R-3m), H₂ gas and bcc W": {"HSE06": 5.19, "r²SCAN+rVV10": 4.87, "rev-vdW-DF2": 4.76}, "on the two limits": "They are lower bounds, since a guest's own compounds with the host's elements may form first, which can raise them by several eV.", "W-rich, with Sb from solid Sb (R-3m) and H from H₂ gas": {"HSE06": 5.19, "r²SCAN+rVV10": 4.87, "rev-vdW-DF2": 4.76}, "Se-rich, with Sb from solid Sb (R-3m) and H from H₂ gas": {"HSE06": 3.24, "r²SCAN+rVV10": 3.25, "rev-vdW-DF2": 3.28}, "notes_on_the_results": {"caution": ["At the charge 0 the same atoms were 0.3 eV lower as another defect, in HSE06, which isn't counted."]}}, "energy_to_part_it_into_its_two_neutral_defects_eV": {"HSE06": 1.86, "r²SCAN+rVV10": 1.74, "rev-vdW-DF2": 1.66}, "charge_with_the_Fermi_level_at_mid_gap": {"HSE06": "0", "screened hybrid": "0", "r²SCAN+rVV10": "0", "rev-vdW-DF2": "0"}, "charges_stable_within_the_gap": {"HSE06": [1, 0, -1], "screened hybrid": [1, 0, -1, -2]}, "charge_transition_levels": [{"transition": "(+1/0)", "caution": "Some of these results are doubtful; see the notes after them.", "from_the_vacuum_eV": {"HSE06": -5.27, "screened hybrid": -5.27, "r²SCAN+rVV10": -5.26, "rev-vdW-DF2": -5.31, "r²SCAN+rVV10 with spin–orbit coupling": -5.2}, "above_the_valence_band_eV": {"HSE06": 0.21, "screened hybrid": 0.5, "r²SCAN+rVV10": 0.09, "rev-vdW-DF2": 0.01, "r²SCAN+rVV10 with spin–orbit coupling": -0.11}, "below_the_conduction_band_eV": {"HSE06": 1.87, "screened hybrid": 2.08, "r²SCAN+rVV10": 1.62, "rev-vdW-DF2": 1.59, "r²SCAN+rVV10 with spin–orbit coupling": 1.52}, "notes_on_the_results": {"caution": ["At the charge +1 the same atoms were 0.3 eV lower as another defect, in r²SCAN+rVV10's rough search, which isn't counted. At the charge 0 the same atoms were 0.3 eV lower as another defect, in HSE06, which isn't counted."]}}, {"transition": "(0/-1)", "caution": "Some of these results are doubtful; see the notes after them.", "from_the_vacuum_eV": {"HSE06": -4.05, "screened hybrid": -4.08, "r²SCAN+rVV10": -4.09, "rev-vdW-DF2": -4.2, "r²SCAN+rVV10 with spin–orbit coupling": -4.07}, "above_the_valence_band_eV": {"HSE06": 1.42, "screened hybrid": 1.69, "r²SCAN+rVV10": 1.26, "rev-vdW-DF2": 1.11, "r²SCAN+rVV10 with spin–orbit coupling": 1.02}, "below_the_conduction_band_eV": {"HSE06": 0.65, "screened hybrid": 0.89, "r²SCAN+rVV10": 0.45, "rev-vdW-DF2": 0.49, "r²SCAN+rVV10 with spin–orbit coupling": 0.4}, "notes_on_the_results": {"caution": ["At the charge 0 the same atoms were 0.3 eV lower as another defect, in HSE06, which isn't counted. At the charge -1 the same atoms were 0.5 eV lower as another defect, in r²SCAN+rVV10's rough search, which isn't counted."]}}, {"transition": "(-1/-2)", "caution": "Some of these results are doubtful; see the notes after them.", "from_the_vacuum_eV": {"HSE06": -3.35, "screened hybrid": -3.35, "r²SCAN+rVV10": -3.36, "rev-vdW-DF2": -3.48, "r²SCAN+rVV10 with spin–orbit coupling": -3.34}, "above_the_valence_band_eV": {"HSE06": 2.13, "screened hybrid": 2.42, "r²SCAN+rVV10": 1.99, "rev-vdW-DF2": 1.83, "r²SCAN+rVV10 with spin–orbit coupling": 1.75}, "below_the_conduction_band_eV": {"HSE06": -0.05, "screened hybrid": 0.16, "r²SCAN+rVV10": -0.29, "rev-vdW-DF2": -0.23, "r²SCAN+rVV10 with spin–orbit coupling": -0.34}, "notes_on_the_results": {"caution": ["At the charge -1 the same atoms were 0.5 eV lower as another defect, in r²SCAN+rVV10's rough search, which isn't counted. At the charge -2 the same atoms were 0.5 eV lower as another defect, in r²SCAN+rVV10's rough search, which isn't counted."]}}], "agreement_of_the_methods": "HSE06, r²SCAN+rVV10 and rev-vdW-DF2 agree on the sign of the formation energy from the elements, and span 0.43 eV, or 8% of the largest. HSE06, screened hybrid, r²SCAN+rVV10 and rev-vdW-DF2 agree on its charge at mid-gap. From the vacuum, the 4 functionals' (+1/0) levels span 0.05 eV, or 2% of HSE06's gap. From the vacuum, the 4 functionals' (0/-1) levels span 0.15 eV, or 7% of HSE06's gap. From the vacuum, the 4 functionals' (-1/-2) levels span 0.13 eV, or 6% of HSE06's gap.", "states": [{"charge": 1, "method": "HSE06", "net_spin_μB": 1, "structure": "One Sb lies 0.23 Å along the normal and 0.61 Å sideways from a site of W, with 5 Se at 2.58 (×2), 2.62 (×2) and 2.73 Å and 4 W at 2.90 (×2) and 3.54 (×2) Å. From it, that site's other neighbours are 1 Se at 3.31 Å. One H lies 1.21 Å beyond the sheet's outer plane of atoms, leaning from its nearest atom, with 1 Se at 1.48 Å. The Sb and the H are 4.75 Å apart.", "largest_moments_μB": ["W 0.30", "W 0.27", "W 0.15", "W 0.12"], "Bader_charges_e": ["Sb +0.95", "H -0.06"], "one_electron_levels_in_the_gap_eV": {"HSE06": ["0.13: up, filled, 69% on W, 30% on Se", "1.31: up, empty, 64% on Se, 24% on W, 12% on Sb", "1.77: up, empty, 71% on W, 28% on Se", "1.99: up, empty, 54% on W, 43% on Se", "0.17: down, filled, 55% on W, 38% on Se, 8% on Sb", "0.73: down, empty, 67% on W, 32% on Se", "1.40: down, empty, 60% on Se, 30% on W, 9% on Sb"], "r²SCAN+rVV10 with spin–orbit coupling": ["0.26: empty", "0.76: empty", "0.82: empty", "1.20: empty", "1.30: empty", "1.36: empty"]}, "charge_correction_eV": 0.77, "nearest_atoms": ["Sb 1.53 0.89 -0.25", "H -1.53 -0.89 2.92", "Se -0.75 -0.43 1.75", "Se -0.64 -0.37 -1.32", "Se 0.91 2.81 -1.84", "Se 2.89 -0.62 -1.84", "Se 2.76 -0.52 1.58", "Se 0.93 2.65 1.58", "Se -2.36 -3.31 1.76", "Se -4.04 -0.39 1.76", "W 2.70 3.54 -0.09", "W 4.41 0.57 -0.09", "W -2.45 0.56 0.10", "W -0.74 -2.40 0.10", "W 2.76 -2.42 -0.04", "W -0.71 3.60 -0.04", "Se 4.33 2.50 -1.75", "Se 4.29 2.47 1.58", "Se 1.05 -3.26 1.67", "Se -2.29 2.53 1.67"], "next_states_found": [{"higher_by_eV": {"HSE06": 0.16}, "net_spin_μB": 1, "structure": "One Sb lies 0.29 Å along the normal and 0.62 Å sideways from a site of W, with 5 Se at 2.56 (×2), 2.64 (×2) and 2.70 Å and 4 W at 2.90 (×2) and 3.54 (×2) Å. From it, that site's other neighbours are 1 Se at 3.66 Å. One H lies 1.67 Å along the normal and 0.81 Å sideways from a site of W, with 1 Se at 1.48 Å. The Sb and the H are 2.47 Å apart."}, {"higher_by_eV": {"HSE06": 0.4}, "net_spin_μB": 3, "structure": "One Sb lies 0.14 Å along the normal and 0.48 Å sideways from a site of W, with 5 Se at 2.59 (×2), 2.66 (×2) and 2.90 Å and 4 W at 2.98 (×2) and 3.48 (×2) Å. From it, that site's other neighbours are 1 Se at 3.12 Å. One H lies 1.16 Å beyond the sheet's outer plane of atoms, leaning from its nearest atom, with 1 Se at 1.48 Å. The Sb and the H are 4.58 Å apart."}]}, {"charge": 0, "method": "HSE06", "net_spin_μB": 0, "structure": "One Sb lies 0.21 Å along the normal and 0.63 Å sideways from a site of W, with 5 Se at 2.58 (×2), 2.60 (×2) and 2.70 Å and 4 W at 2.90 (×2) and 3.53 (×2) Å. From it, that site's other neighbours are 1 Se at 3.28 Å. One H lies 1.19 Å beyond the sheet's outer plane of atoms, leaning from its nearest atom, with 1 Se at 1.48 Å. The Sb and the H are 4.74 Å apart.", "Bader_charges_e": ["Sb +0.98", "H -0.08"], "one_electron_levels_in_the_gap_eV": {"HSE06": ["0.12: filled, 59% on W, 36% on Se, 5% on Sb", "0.36: filled, 68% on W, 31% on Se", "1.46: empty, 62% on Se, 27% on W, 11% on Sb", "1.97: empty, 67% on W, 31% on Se"], "r²SCAN+rVV10 with spin–orbit coupling": ["0.19 (×2): filled", "0.88 (×2): empty", "1.32 (×2): empty"]}, "nearest_atoms": ["Sb 1.54 0.89 -0.23", "H -1.54 -0.89 2.90", "Se -0.73 -0.42 1.75", "Se -0.61 -0.35 -1.30", "Se 2.87 -0.62 -1.83", "Se 0.90 2.80 -1.83", "Se 2.75 -0.52 1.59", "Se 0.92 2.65 1.59", "Se -2.35 -3.30 1.74", "Se -4.03 -0.38 1.74", "W 4.41 0.55 -0.08", "W 2.68 3.55 -0.08", "W -0.70 -2.39 0.10", "W -2.42 0.59 0.10", "W -0.75 3.57 -0.04", "W 2.72 -2.43 -0.04", "Se 4.31 2.49 -1.73", "Se 4.27 2.47 1.58", "Se 1.04 -3.27 1.68", "Se -2.31 2.54 1.68"], "next_states_found": [{"higher_by_eV": {"HSE06": 0.18}, "net_spin_μB": 0, "structure": "One Sb lies 0.26 Å along the normal and 0.63 Å sideways from a site of W, with 5 Se at 2.57 (×2), 2.63 (×2) and 2.67 Å and 4 W at 2.90 (×2) and 3.53 (×2) Å. From it, that site's other neighbours are 1 Se at 3.63 Å. One H lies 1.71 Å along the normal and 0.78 Å sideways from a site of W, with 1 Se at 1.48 Å. The Sb and the H are 2.45 Å apart."}, {"higher_by_eV": {"HSE06": 0.34}, "net_spin_μB": 2, "structure": "One Sb lies 0.14 Å along the normal and 0.44 Å sideways from a site of W, with 6 Se at 2.60 (×2), 2.69 (×2), 2.88 and 3.07 Å and 4 W at 3.01 (×2) and 3.48 (×2) Å. One H lies 1.13 Å beyond the sheet's outer plane of atoms, leaning from its nearest atom, with 1 Se at 1.48 Å. The Sb and the H are 4.54 Å apart."}]}, {"charge": -1, "method": "HSE06", "net_spin_μB": 1, "structure": "One Sb lies 0.13 Å along the normal and 0.46 Å sideways from a site of W, with 6 Se at 2.60 (×2), 2.67 (×2), 2.83 and 3.05 Å and 4 W at 3.01 (×2) and 3.48 (×2) Å. One H lies 1.12 Å beyond the sheet's outer plane of atoms, leaning from its nearest atom, with 1 Se at 1.49 Å. The Sb and the H are 4.53 Å apart.", "largest_moments_μB": ["Se 0.28", "Se 0.13", "Se 0.13", "Sb 0.10", "W 0.06", "W 0.06"], "Bader_charges_e": ["Sb +0.97", "H -0.10"], "one_electron_levels_in_the_gap_eV": {"HSE06": ["0.24: up, filled, 58% on W, 35% on Se, 6% on Sb", "0.43: up, filled, 66% on W, 32% on Se", "0.68: up, filled, 65% on Se, 24% on W, 9% on Sb", "0.15: down, filled, 58% on W, 36% on Se, 6% on Sb", "0.34: down, filled, 55% on W, 38% on Se, 6% on Sb", "0.54: down, filled, 66% on W, 32% on Se", "1.38: down, empty, 66% on Se, 23% on W, 9% on Sb"], "r²SCAN+rVV10 with spin–orbit coupling": ["0.02: filled", "0.10: filled", "0.27: filled", "0.35: filled", "0.48: filled", "0.82: empty"]}, "charge_correction_eV": 0.72, "nearest_atoms": ["Sb 1.49 0.86 -0.14", "H -1.49 -0.86 2.80", "Se -0.63 -0.36 1.69", "Se -0.65 -0.37 -1.53", "Se 2.95 -0.52 -1.79", "Se 1.02 2.81 -1.79", "Se 2.91 -0.47 1.69", "Se 1.04 2.75 1.69", "Se -2.25 -3.23 1.70", "Se -3.92 -0.33 1.71", "W 4.48 0.60 -0.03", "W 2.76 3.59 -0.03", "W -2.33 0.63 0.04", "W -0.62 -2.33 0.04", "W -0.63 3.61 -0.01", "W 2.81 -2.35 -0.01", "Se -2.21 2.56 1.66", "Se 4.38 2.53 -1.68", "Se 1.11 -3.19 1.66", "Se 4.36 2.52 1.62", "W -3.86 -2.23 0.03"], "next_states_found": [{"higher_by_eV": {"HSE06": 0.07}, "net_spin_μB": 1, "structure": "One Sb lies 0.29 Å along the normal and 0.05 Å sideways from a site of W, with 6 Se at 2.61 (×3) and 2.85 (×3) Å and 6 W at 3.37 (×2), 3.42 (×2) and 3.48 (×2) Å. One H lies 1.10 Å beyond the sheet's outer plane of atoms, leaning from its nearest atom, with 1 Se at 1.50 Å. The Sb and the H are 4.35 Å apart."}]}, {"charge": -2, "method": "HSE06", "net_spin_μB": 0, "structure": "One Sb lies 0.17 Å along the normal and 0.26 Å sideways from a site of W, with 6 Se at 2.60 (×2), 2.77 (×2), 2.82 and 2.92 Å and 4 W at 3.17 (×2) and 3.43 (×2) Å. One H lies 1.08 Å beyond the sheet's outer plane of atoms, leaning from its nearest atom, with 1 Se at 1.50 Å. The Sb and the H are 4.42 Å apart.", "Bader_charges_e": ["Sb +1.02", "H -0.12"], "one_electron_levels_in_the_gap_eV": {"HSE06": ["0.38: filled, 49% on W, 45% on Se, 5% on Sb", "0.44: filled, 63% on W, 30% on Se, 7% on Sb", "0.61: filled, 62% on W, 35% on Se", "0.79: filled, 68% on Se, 22% on W, 8% on Sb"], "r²SCAN+rVV10 with spin–orbit coupling": ["0.13 (×2): filled", "0.21 (×2): filled", "0.43 (×2): filled", "0.58 (×2): filled"]}, "charge_correction_eV": 2.99, "nearest_atoms": ["Sb 1.44 0.83 -0.18", "H -1.44 -0.83 2.74", "Se -0.50 -0.29 1.70", "Se 1.17 2.86 -1.79", "Se 3.06 -0.42 -1.79", "Se -3.78 -0.26 1.68", "Se -2.12 -3.14 1.68", "Se -0.60 -0.35 -1.73", "Se 1.20 2.82 1.73", "Se 3.04 -0.37 1.73", "W 4.59 0.67 -0.02", "W 2.88 3.64 -0.02", "W -2.18 0.69 0.01", "W -0.49 -2.24 0.01", "W -0.49 3.66 -0.01", "W 2.93 -2.25 -0.01", "Se -2.07 2.61 1.65", "Se 1.22 -3.10 1.65", "W -3.74 -2.16 0.01", "Se 4.49 2.59 -1.66"], "next_states_found": [{"higher_by_eV": {"HSE06": 0.14}, "net_spin_μB": 0, "structure": "One Sb lies 0.30 Å along the normal and 0.10 Å sideways from a site of W, with 5 Se at 2.60 (×2), 2.68 and 2.86 (×2) Å and 6 W at 3.31 (×2), 3.41 (×2) and 3.49 (×2) Å. From it, that site's other neighbours are 1 Se at 3.13 Å. One H lies 1.98 Å along the normal and 0.67 Å sideways from a site of W, with 1 Se at 1.52 Å. The Sb and the H are 2.42 Å apart."}]}], "lowest_neutral_shapes_of_the_search": [{"method": "r²SCAN+rVV10, roughly, in the small cell", "above_the_lowest_eV": 0.0, "net_spin_μB": 0, "structure": "One Sb lies 0.22 Å along the normal and 0.61 Å sideways from a site of W, with 5 Se at 2.58 (×2), 2.60 (×2) and 2.69 Å and 4 W at 2.90 (×2) and 3.52 (×2) Å. From it, that site's other neighbours are 1 Se at 3.29 Å. One H lies 1.19 Å beyond the sheet's outer plane of atoms, leaning from its nearest atom, with 1 Se at 1.48 Å. The Sb and the H are 4.74 Å apart."}, {"method": "r²SCAN+rVV10, roughly, in the small cell", "above_the_lowest_eV": 0.17, "net_spin_μB": 0, "structure": "One Sb lies 0.26 Å along the normal and 0.62 Å sideways from a site of W, with 5 Se at 2.56 (×2), 2.63 (×2) and 2.67 Å and 4 W at 2.90 (×2), 3.51 and 3.53 Å. From it, that site's other neighbours are 1 Se at 3.62 Å. One H lies 1.71 Å along the normal and 0.79 Å sideways from a site of W, with 1 Se at 1.48 Å. The Sb and the H are 2.45 Å apart."}, {"method": "r²SCAN+rVV10, roughly, in the small cell", "above_the_lowest_eV": 0.33, "net_spin_μB": 0, "structure": "One Sb lies 0.31 Å along the normal and 0.15 Å sideways from a site of W, with 6 Se at 2.56, 2.62, 2.64, 2.83 (×2) and 2.85 Å and 6 W at 3.24, 3.29, 3.39, 3.45, 3.56 and 3.60 Å. One H lies 1.14 Å beyond the sheet's outer plane of atoms, leaning from its nearest atom, with 1 Se at 1.50 Å. The Sb and the H are 4.34 Å apart."}, {"method": "r²SCAN+rVV10, roughly, in the small cell", "above_the_lowest_eV": 0.46, "net_spin_μB": 0, "structure": "One Sb lies 0.27 Å along the normal and 0.23 Å sideways from a site of W, with 6 Se at 2.54, 2.65 (×2), 2.84 (×2) and 2.99 Å and 4 W at 3.19, 3.21 and 3.41 (×2) Å. One H lies 2.13 Å along the normal and 0.80 Å sideways from a site of W, with 1 Se at 1.50 Å. The Sb and the H are 2.47 Å apart."}], "the_same_neutral_atoms_as_another_defect": {"lower_by_eV": {"HSE06": 0.3, "r²SCAN+rVV10": 0.37}, "method": "HSE06", "net_spin_μB": 0, "structure": "One Sb lies 0.39 Å sideways from a site of W, with 6 Se at 2.62 (×2), 2.64 (×2) and 2.87 (×2) Å and 4 W at 3.05, 3.08, 3.43 and 3.51 Å. One H lies in the sheet's middle plane, bridging two atoms, with 2 W at 1.86 and 1.88 Å. The Sb and the H are 2.31 Å apart."}, "run_times": ["r²SCAN+rVV10 single point in our DFT code (48 atoms): 18 s on 4 vCPUs (AMD EPYC).", "r²SCAN+rVV10 rough relaxations of the search, up to eight in turn, in our DFT code, 18 runs (49 atoms): 52 to 1,460 s each on 4 vCPUs (AMD EPYC 9755).", "relaxations with a learned potential, and not DFT (49 atoms): 3 s on one shared H100.", "r²SCAN+rVV10 single point in our DFT code, 7 runs (108 to 109 atoms): 47 to 214 s each on 16 vCPUs (AMD EPYC, AMD EPYC 9755, Intel Xeon 6975P-C).", "r²SCAN+rVV10 relaxation in our DFT code, 16 runs (109 atoms): 167 to 491 s each on 16 vCPUs (AMD EPYC 9755, Intel Xeon 6975P-C, Intel Xeon Platinum 8488C).", "HSE06 single point in our DFT code (108 atoms): 17 s on one H200.", "HSE06 relaxation in our DFT code, 17 runs (109 atoms): 17 to 35 s each on one H100.", "r²SCAN+rVV10 search for a lower electronic state in our DFT code, 6 runs (109 atoms): 552 to 2,175 s each on 16 vCPUs (AMD EPYC 9755, Intel Xeon 6975P-C).", "HSE06 search for a lower electronic state in our DFT code, 8 runs (109 atoms): 61 to 155 s each on one H100.", "screened hybrid single point in our DFT code (108 atoms): 36 s on one H200.", "screened hybrid single point with a search for a lower electronic state in our DFT code, 5 runs (109 atoms): 64 to 174 s each on one H100.", "rev-vdW-DF2 single point in our DFT code (108 atoms): 42 s on 16 vCPUs (AMD EPYC).", "rev-vdW-DF2 relaxation with a search for a lower electronic state in our DFT code, 5 runs (109 atoms): 176 to 491 s each on 16 vCPUs (AMD EPYC 9755, Intel Xeon 6975P-C, Intel Xeon Platinum 8488C).", "r²SCAN+rVV10 spin–orbit single point in our DFT code (108 atoms): 15 s on one H200.", "r²SCAN+rVV10 spin–orbit single point with a search for a lower electronic state in our DFT code, 5 runs (109 atoms): 25 to 56 s each on one H100."]}